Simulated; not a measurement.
{"formula": "VSi2", "space_group": "Fddd", "property": "Raman spectrum", "method": {"name": "harmonic modes at Γ, from force constants by perturbation theory in r²SCAN", "program": "The DFT code, with our own scripts for the modes and their symmetries", "known_error": "In our tests on 8 metals, half of 23 measured Raman lines were met within 2.1%, but three were 13 to 15% off."}, "notes": ["Only a few kinds of bond are examined in naming a mode's motion, so it may also stretch others.", "The lines' areas aren't calculated.", "The k-points can move a metal's low modes far: in our tests a denser mesh raised one by half in one metal, and made a large imaginary one real in another."], "caution": "Some of these results are doubtful; see the notes after them.", "structure": {"origin_choice": 2, "cell": {"a": 4.507, "b": 7.959, "c": 8.366}, "sites": [["V", "8a", 0.125, 0.125, 0.125], ["Si", "16f", 0.125, 0.4647, 0.125]], "relaxed_in": "r²SCAN", "starting_structure": "a calculated one from the Alexandria database"}, "values": {"lines_allowed_by_symmetry": 9, "strongest_line_cm-1": null, "strongest_line_percent_of_area": null, "strongest_line_efficiency_1e-9_per_cm_per_sr": null, "total_efficiency_1e-9_per_cm_per_sr": null, "lines": [{"frequency_cm-1": 214, "symmetry": "B2g", "kinetic_energy_and_motion": "Si 85%, V 15%"}, {"frequency_cm-1": 250, "symmetry": "B1g", "kinetic_energy_and_motion": "V 60%, Si 40%"}, {"frequency_cm-1": 281, "symmetry": "B2g", "kinetic_energy_and_motion": "V 85%, Si 15%; stretches V–Si"}, {"frequency_cm-1": 307, "symmetry": "B3g", "kinetic_energy_and_motion": "V 64%, Si 36%; stretches V–Si"}, {"frequency_cm-1": 314, "symmetry": "B3g", "kinetic_energy_and_motion": "Si 72%, V 28%"}, {"frequency_cm-1": 323, "symmetry": "Ag", "kinetic_energy_and_motion": "Si 100%; stretches Si–Si and V–Si"}, {"frequency_cm-1": 413, "symmetry": "B1g", "kinetic_energy_and_motion": "Si 65%, V 35%; stretches V–Si"}, {"frequency_cm-1": 447, "symmetry": "B3g", "kinetic_energy_and_motion": "Si 91%; stretches Si–Si and V–Si"}, {"frequency_cm-1": 480, "symmetry": "B1g", "kinetic_energy_and_motion": "Si 95%; stretches Si–Si"}], "optical_modes_by_where_symmetry_allows_them": {"Raman": "Ag + 3B1g + 2B2g + 3B3g", "infrared": "2B1u + B2u + 2B3u", "neither Raman nor infrared": "Au"}}, "ground_state": {"method": "r²SCAN", "program": "dft", "energy_above_hull_meV_per_atom": 25, "magnetic_order": "none"}, "notes_on_the_results": {"notes": ["In r²SCAN the crystal has no gap, so any laser would be in resonance.", "A separate calculation of its harmonic spectrum, by frozen waves, found no imaginary mode at its own wavevectors.", "The remaining notes are on the crystal's structure and ground state.", "The crystal lies 25 meV per atom above another structure of this formula, a measured one (COD 1532198) in space group P6_222."]}, "run_times": {"this_property": ["r²SCAN DFPT Γ-point phonons with their ground state (6 atoms, 1,215 k-points): 2.7 min on 16 vCPUs (Intel Xeon)."]}}